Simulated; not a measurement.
{"material": "amorphous SiO₂/largely crystalline HfO₂ with an oxide layer of 75% Li and 25% V", "family": "dipole layers between amorphous silica and largely crystalline hafnia", "design": {"dopant": "V", "codopant": "Li", "share": 75}, "added_cations_1e14_per_cm2": {"Li": 5.44, "V": 1.81}, "method": "Learned potentials made this structure. NEP89 quenched the two films, and PET-MAD relaxed them, and then, with every mass set to 25 u, melted the middle of the stack at 5000 K, held it at 3200 K for 4.5 ps, cooled it to 1400 K in 9 ps and then to 100 K, and relaxed it. r²SCAN at 500 eV (PAW, Γ point, dipole correction) then relaxed it for up to 12 steps, towards 0.12 eV/Å. Atoms tagged 0 stayed where the potentials put them, and those tagged 2 moved as one body. The undoped stacks' and crystalline oxides' values were calculated beforehand in the DFT code, with the same PAW files. A threshold shift is the vacuum step of a blank, which is the same stack with a layer of HfO₂, less this stack's.", "check_against_measurements": "This method missed its check: for six elements, differences between mean shifts were 0.32 V off, where 0.25 was allowed and predicting no change gives 0.44. That supports a large change's direction, and not its size. The other quantities are unchecked. No measured shift was compared for Li. No measured shift was compared for V.", "limits": "There is no silicon channel, gate metal or fixed charge, and the layer was put at the interface by hand. The potentials have no explicit long-range electrostatics. PET-MAD's energies favour large dipoles more than r²SCAN's do, so it probably exaggerates differences between layers. The slab's free faces can set its gap. The melt's height is fixed by an assumed volume for each oxide, which the added thickness mostly repeats.", "note": "This is one small glass. Its step scatters from glass to glass by 0.6 to 1.2 V, depending on the layer, so only the mean of many is a prediction. A state's shares are as the DFT code divides it among the atoms, and another division would give other shares.", "zero_of_the_shifts": "The blank only adds HfO₂ to HfO₂, which should shift nothing, yet its vacuum step lies 0.26 ± 0.05 V from that of the stack with no layer, for an unknown cause. So the zero of these shifts is unsure by about that much, and those from the blank were mostly more negative than the measured ones.", "threshold_shift_of_all_cells_V": {"mean": -0.813, "standard_error": 0.087, "cells": 126, "mean_from_the_stack_with_no_layer": -0.547}, "r2SCAN": {"vacuum_step_hafnia_less_silica_eV": -0.909, "slab_gap_eV": 2.179, "highest_filled_state_shares": {"O": 0.93, "Si": 0.05, "Hf": 0.0, "Li": 0.02, "V": 0.0}, "lowest_empty_state_shares": {"O": 0.26, "Si": 0.0, "Hf": 0.02, "Li": 0.0, "V": 0.7}, "threshold_shift_V": -1.014, "largest_force_left_eV_per_angstrom": 0.064, "dopants": {"Li": {"effective_coordination_number": 2.43, "oxygen_bond_angstrom": 1.9, "share_of_its_oxygens_on_Si": 0.71, "share_of_its_oxygens_on_Hf": 0.43}, "V": {"effective_coordination_number": 3.79, "oxygen_bond_angstrom": 1.719, "share_of_its_oxygens_on_Si": 0.12, "share_of_its_oxygens_on_Hf": 0.62}}, "Si_O_Si_bridges": 44, "oxygens_on_one_Si": 8, "O_O_bonds": 0}, "structure_from_the_learned_potentials": {"cell_angstrom": [10.5, 10.5, 28.0], "elements": "O O O O O Si O Si O O O O Si O Si O Si O Si O O O O Si O Si Si Si O Si O O O Si O Si Si O Si Si O O Si O O Si O Si O O O O O O O Si Si O O O O Si O O O O O O Si O O Si O O O O Hf O Hf Hf Hf Hf O O O O O O O Hf O O O O O O Hf O Hf Hf O O O O O O Hf O O O O Hf O Hf O O O Hf O Hf O O O O Hf O O O O O Hf Hf Hf O O Hf Hf O O Hf O Hf Hf Hf Li O Li O V O V O O Li O O Li Li Li O", "tags": "1110100010101001100111111110100100011111110100100011001110100000010000101121112222212122212111212212111121221121212122222211221222121111121121121111111111111111", "positions_angstrom": [[4.156, 1.938, 10.075], [2.292, 7.992, 10.042], [5.549, 6.322, 11.362], [7.817, 4.798, 7.964], [0.648, 2.968, 9.745], [1.522, 1.25, 6.213], [5.402, 3.393, 7.707], [4.64, 0.647, 6.344], [6.983, 9.95, 13.964], [2.52, 8.545, 5.393], [4.102, 4.74, 9.736], [1.077, 5.396, 6.694], [4.284, 0.514, 9.338], [9.558, 6.74, 7.925], [8.636, 4.002, 6.807], [9.479, 1.092, 9.39], [1.427, 8.822, 11.207], [3.071, 0.876, 6.099], [10.462, 2.067, 8.566], [2.516, 9.916, 11.731], [0.934, 7.89, 12.46], [7.557, 6.661, 9.792], [4.472, 1.03, 12.503], [10.296, 3.858, 10.784], [10.243, 6.251, 14.198], [0.013, 7.823, 13.832], [4.118, 10.002, 11.952], [1.106, 8.886, 6.11], [7.886, 5.621, 12.295], [4.436, 5.568, 5.712], [0.708, 10.421, 5.65], [2.696, 2.937, 12.022], [4.964, 9.688, 5.71], [10.241, 6.297, 6.505], [1.336, 2.779, 5.607], [7.89, 9.348, 12.79], [4.586, 5.069, 11.236], [8.17, 9.346, 9.332], [4.149, 2.364, 11.645], [9.178, 10.172, 10.16], [3.338, 5.466, 12.19], [9.524, 5.012, 9.948], [2.011, 4.146, 6.24], [0.162, 9.536, 10.532], [1.316, 8.785, 7.737], [4.153, 4.334, 8.191], [1.914, 4.22, 16.76], [5.995, 3.208, 6.182], [0.04, 7.7, 5.727], [4.352, 5.691, 7.332], [0.834, 4.781, 11.678], [9.938, 3.091, 15.842], [7.597, 3.036, 6.077], [9.241, 5.176, 5.838], [2.875, 10.326, 9.04], [2.158, 4.387, 12.519], [7.153, 6.664, 11.383], [9.753, 3.099, 7.548], [7.161, 8.24, 11.817], [5.626, 4.54, 5.318], [3.855, 8.33, 7.632], [4.02, 8.399, 6.002], [4.667, 7.1, 5.266], [5.421, 1.825, 5.578], [1.115, 1.322, 7.758], [4.934, 9.971, 10.47], [2.792, 3.655, 7.593], [5.012, 0.698, 7.928], [2.661, 8.774, 8.654], [3.067, 4.83, 5.198], [5.217, 3.624, 11.797], [8.626, 5.834, 8.893], [8.576, 10.467, 11.76], [5.83, 5.743, 19.166], [2.307, 2.116, 22.801], [2.304, 5.311, 19.167], [4.192, 4.585, 18.601], [0.136, 5.836, 16.998], [7.557, 8.514, 22.374], [2.305, 5.928, 21.279], [0.556, 8.515, 22.377], [0.557, 3.264, 22.376], [7.557, 7.041, 20.986], [9.28, 0.527, 19.095], [0.556, 9.766, 20.792], [5.535, 1.426, 15.369], [0.557, 1.792, 20.986], [5.808, 7.369, 22.8], [0.557, 4.516, 20.794], [5.801, 1.647, 17.324], [9.304, 9.808, 22.747], [2.212, 8.564, 18.258], [0.377, 0.447, 13.928], [7.698, 8.292, 16.962], [9.306, 2.116, 22.8], [2.843, 10.034, 14.775], [4.057, 8.514, 22.377], [7.556, 1.791, 20.986], [9.243, 1.858, 17.379], [5.806, 5.928, 21.278], [7.529, 5.752, 17.167], [2.352, 0.425, 19.176], [5.251, 8.115, 15.558], [9.508, 8.516, 18.745], [2.306, 7.367, 22.802], [9.253, 3.321, 18.797], [5.805, 0.678, 21.276], [9.306, 7.367, 22.802], [5.659, 8.414, 18.603], [4.486, 10.382, 16.986], [4.054, 4.514, 20.795], [0.684, 9.782, 18.655], [7.556, 9.765, 20.79], [3.893, 9.564, 18.67], [4.054, 9.764, 20.793], [0.224, 0.116, 16.804], [2.304, 9.809, 22.75], [2.306, 0.679, 21.277], [0.557, 7.042, 20.987], [9.306, 0.679, 21.275], [5.806, 2.118, 22.801], [5.806, 4.56, 22.752], [4.466, 5.653, 16.984], [5.912, 0.453, 19.108], [7.556, 3.263, 22.377], [4.056, 1.792, 20.987], [7.483, 2.874, 17.108], [4.056, 7.04, 20.99], [7.554, 4.515, 20.793], [2.303, 4.558, 22.753], [7.441, 4.289, 18.64], [9.307, 5.928, 21.277], [5.859, 7.054, 17.143], [4.618, 9.0, 13.054], [5.754, 3.232, 18.808], [0.51, 4.503, 18.66], [0.436, 4.675, 15.362], [9.306, 4.557, 22.75], [0.658, 8.546, 15.122], [7.556, 9.647, 18.628], [5.807, 9.809, 22.75], [9.121, 6.97, 17.578], [4.95, 10.078, 14.935], [4.056, 3.263, 22.378], [7.639, 3.784, 12.158], [9.361, 3.107, 11.836], [9.658, 5.54, 12.556], [9.305, 5.767, 19.175], [1.21, 10.33, 15.178], [3.805, 2.625, 17.658], [2.195, 2.541, 17.052], [7.652, 0.415, 17.063], [9.084, 8.534, 13.557], [6.6, 8.867, 9.892], [0.905, 2.445, 18.213], [2.002, 1.642, 15.708], [9.721, 1.409, 12.591], [7.937, 9.634, 15.596], [4.534, 7.374, 13.928], [1.867, 4.358, 14.064]]}, "structure_after_r2SCAN": {"cell_angstrom": [10.5, 10.5, 28.0], "elements": "O O O O O Si O Si O O O O Si O Si O Si O Si O O O O Si O Si Si Si O Si O O O Si O Si Si O Si Si O O Si O O Si O Si O O O O O O O Si Si O O O O Si O O O O O O Si O O Si O O O O Hf O Hf Hf Hf Hf O O O O O O O Hf O O O O O O Hf O Hf Hf O O O O O O Hf O O O O Hf O Hf O O O Hf O Hf O O O O Hf O O O O O Hf Hf Hf O O Hf Hf O O Hf O Hf Hf Hf Li O Li O V O V O O Li O O Li Li Li O", "tags": "1110100010101001100111111110100100011111110100100011001110100000010000101121112222212122212111212212111121221121212122222211221222121111121121121111111111111111", "positions_angstrom": [[4.244, 1.941, 10.078], [2.347, 8.017, 10.061], [5.673, 6.357, 11.43], [7.817, 4.798, 7.964], [0.644, 2.957, 9.751], [1.522, 1.25, 6.213], [5.402, 3.393, 7.707], [4.64, 0.647, 6.344], [7.255, 10.193, 13.925], [2.52, 8.545, 5.393], [4.211, 4.772, 9.716], [1.077, 5.396, 6.694], [4.341, 0.505, 9.361], [9.558, 6.74, 7.925], [8.636, 4.002, 6.807], [9.45, 1.088, 9.327], [1.625, 8.949, 11.235], [3.071, 0.876, 6.099], [10.462, 2.067, 8.566], [2.77, 9.964, 11.771], [1.122, 8.063, 12.504], [7.585, 6.672, 9.817], [4.674, 1.124, 12.517], [10.294, 3.863, 10.788], [10.501, 6.492, 14.248], [0.244, 8.064, 13.89], [4.364, 10.065, 12.002], [1.106, 8.886, 6.11], [8.07, 5.712, 12.337], [4.436, 5.568, 5.712], [0.708, 10.421, 5.65], [2.786, 2.966, 11.958], [4.964, 9.688, 5.71], [10.241, 6.297, 6.505], [1.336, 2.779, 5.607], [8.081, 9.448, 12.779], [4.686, 5.133, 11.21], [8.479, 9.175, 9.407], [4.262, 2.419, 11.631], [9.364, 10.185, 10.168], [3.362, 5.546, 12.016], [9.538, 5.006, 9.927], [2.011, 4.146, 6.24], [0.411, 9.765, 10.58], [1.316, 8.785, 7.737], [4.153, 4.334, 8.191], [2.489, 4.59, 16.571], [5.995, 3.208, 6.182], [0.04, 7.7, 5.727], [4.352, 5.691, 7.332], [0.854, 4.784, 11.667], [10.418, 3.375, 15.795], [7.597, 3.036, 6.077], [9.241, 5.176, 5.838], [2.928, 10.315, 9.07], [2.25, 4.433, 12.404], [7.272, 6.714, 11.433], [9.753, 3.099, 7.548], [7.33, 8.291, 11.88], [5.626, 4.54, 5.318], [3.855, 8.33, 7.632], [4.02, 8.399, 6.002], [4.667, 7.1, 5.266], [5.421, 1.825, 5.578], [1.115, 1.322, 7.758], [5.091, 10.007, 10.471], [2.792, 3.655, 7.593], [5.012, 0.698, 7.928], [2.661, 8.774, 8.654], [3.067, 4.83, 5.198], [5.298, 3.696, 11.79], [8.626, 5.834, 8.893], [8.742, 10.526, 11.719], [6.419, 6.207, 19.109], [2.911, 2.584, 22.759], [2.902, 5.737, 19.098], [4.78, 5.003, 18.54], [0.719, 6.178, 16.973], [8.161, 8.982, 22.332], [2.909, 6.395, 21.237], [1.16, 8.983, 22.335], [1.161, 3.731, 22.334], [8.161, 7.508, 20.944], [9.866, 0.965, 19.072], [1.16, 10.233, 20.75], [6.053, 1.772, 15.31], [1.161, 2.26, 20.945], [6.411, 7.837, 22.758], [1.161, 4.983, 20.752], [6.337, 2.073, 17.27], [9.908, 10.276, 22.706], [2.78, 8.987, 18.238], [0.758, 0.735, 13.918], [8.261, 8.696, 16.959], [9.909, 2.584, 22.758], [3.194, 10.244, 14.816], [4.661, 8.981, 22.336], [8.159, 2.259, 20.944], [9.766, 2.251, 17.364], [6.41, 6.395, 21.236], [8.167, 6.17, 17.14], [2.944, 0.864, 19.135], [5.736, 8.559, 15.682], [10.107, 8.95, 18.698], [2.91, 7.835, 22.761], [9.839, 3.761, 18.74], [6.409, 1.146, 21.234], [9.91, 7.835, 22.76], [6.245, 8.866, 18.607], [4.986, 10.831, 16.977], [4.658, 4.981, 20.753], [1.273, 10.215, 18.647], [8.16, 10.232, 20.749], [4.461, 9.984, 18.654], [4.658, 10.231, 20.751], [0.727, 0.496, 16.79], [2.908, 10.276, 22.709], [2.909, 1.146, 21.235], [1.16, 7.51, 20.946], [9.91, 1.147, 21.233], [6.41, 2.586, 22.759], [6.409, 5.027, 22.711], [5.108, 6.03, 16.91], [6.501, 0.906, 19.059], [8.16, 3.731, 22.335], [4.66, 2.259, 20.946], [8.027, 3.285, 17.097], [4.66, 7.508, 20.948], [8.158, 4.982, 20.752], [2.907, 5.026, 22.712], [8.028, 4.719, 18.607], [9.91, 6.396, 21.236], [6.479, 7.455, 17.19], [4.916, 9.133, 13.132], [6.325, 3.675, 18.788], [1.103, 4.92, 18.638], [0.854, 4.971, 15.344], [9.91, 5.025, 22.708], [0.865, 8.84, 15.169], [8.126, 10.073, 18.595], [6.411, 10.277, 22.708], [9.757, 7.408, 17.511], [5.331, 10.446, 14.94], [4.66, 3.731, 22.336], [7.77, 3.858, 12.364], [9.385, 3.09, 11.834], [9.862, 5.778, 12.597], [9.923, 6.231, 19.135], [1.579, 10.625, 15.181], [4.388, 3.083, 17.549], [2.764, 2.939, 16.949], [8.209, 0.813, 17.016], [9.296, 8.712, 13.583], [6.812, 8.86, 9.826], [1.524, 2.881, 18.17], [2.532, 1.927, 15.685], [9.897, 1.462, 12.606], [8.327, 10.002, 15.553], [4.912, 7.671, 14.254], [2.105, 4.471, 13.964]]}, "run_times": ["melt and quench of 2 cells with the learned potential PET-MAD, 64 runs (160 atoms): 2,052 to 5,844 s each on 4 vCPUs (AMD EPYC, Intel Xeon).", "r²SCAN relaxation, 127 runs (160 atoms): 99 to 671 s each on 16 vCPUs (AMD EPYC, Intel Xeon).", "HSE06 single point, 4 runs (160 atoms): 463 to 882 s each on 16 vCPUs (AMD EPYC, Intel Xeon)."]}